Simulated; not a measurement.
{"formula": "Co6RhIr", "space_group": "P-6m2", "property": "electric field gradients and quadrupole couplings", "method": {"name": "r²SCAN", "program": "our DFT code", "known_error": "In our tests on 74 crystals, none a known magnet or with a U, 83 quadrupole couplings lay typically 10% from the measured ones, but small ones can be far off, and in four salts with nearly degenerate d orbitals Fe's Mössbauer splittings were mostly 1.6 to 3 times too large."}, "notes": ["The gradients are for atoms at rest. Vzz is the tensor's principal value of largest size. A coupling is the size of eQVzz/h, for the isotope's tabulated quadrupole moment Q (Stone, IAEA, INDC(NDS)-0833, 2021). A site's number counts its element's sites in the structure's order. The gradients are calculated with harder PAW data than usual, which can change the gradients at elements other than Ir by about a tenth.", "Spin–orbit coupling is left out, which can move the gradients at and beside Ir. In our tests it moved some heavy elements' by next to nothing, and Bi's in Bi₂Se₃ by over half.", "The gradient at Ir is less sure than the known error says. In our repeats of gradients over 0.3 × 10²¹ V/m² that passed our other checks, our DFT code's and VASP's sizes differed by over a quarter at 17 of 48 sites of Ni and 12 of 44 of Ir, against 4% of all others.", "The gradients are those of the magnetic state, whose order, uneven filling of the orbitals or slight distortion can give a site a gradient or an asymmetry that the structure's symmetry forbids. Where it makes a site's atoms differ, the largest is given. An NQR line leaves out the hyperfine field of that order, which would split it.", "The remaining notes are on the crystal's structure and ground state.", "r²SCAN puts the magnetic metals Cr, Fe and Co too low in energy beside many of their compounds, so one that has been made can seem unstable, most of all where that element is among its competing phases.", "The magnetic orders were compared without spin–orbit coupling, which is strong on Rh and Ir, and can change which is lowest.", "r²SCAN can give a metal moments that are too large, or that the real one lacks, and can choose the wrong order."], "caution": "Some of these results are doubtful; see the notes after them.", "structure": {"cell": {"a": 5.136, "c": 4.103}, "sites": [["Co", "3j", 0.5052, 0.4948, 0], ["Co", "3k", 0.8286, 0.1714, 0.5], ["Rh", "1a", 0, 0, 0], ["Ir", "1d", "1/3", "2/3", 0.5]], "relaxed_in": "r²SCAN", "starting_structure": "a calculated one from the Alexandria database"}, "values": {"sites": {"Co1": {"Vzz_1e21_V_per_m2": -1.23, "asymmetry": 0.22, "isotope": "59Co", "quadrupole_coupling_size_MHz": 12.5, "highest_NQR_line_MHz": 2.67}, "Co2": {"Vzz_1e21_V_per_m2": -1.0, "asymmetry": 0.81, "isotope": "59Co", "quadrupole_coupling_size_MHz": 10.2, "highest_NQR_line_MHz": 2.03}, "Rh": {"Vzz_1e21_V_per_m2": 0.03}}}, "ground_state": {"method": "r²SCAN", "program": "our DFT code", "energy_above_hull_meV_per_atom": 14, "magnetic_order": "ferromagnetic"}, "notes_on_the_results": {"notes": ["At Ir, a coarser mesh of k-points changes the gradient by 17%.", "By Löwdin's projections, Ir's d orbitals hold 8.15 electrons, and dxy + dx²−y² − (dxz + dyz)/2 − dz² is 0.00, with z along the axis of Vzz. These counts move charge from anions to cations, so they compare only between sites with like neighbours, and to about 0.03 electron. A positive imbalance makes Vzz more positive, but uneven p orbitals, which aren't counted, often outweigh it.", "At Co1, Co2 and Rh, a coarser mesh of k-points may change the gradient by up to a quarter, or by 0.04 × 10²¹ V/m² where it is small.", "At Rh the asymmetry comes out as 0.00. Only Vzz is given as a value, and it shows only that the gradient is near zero, since in a metal so small a one may be mostly the k-mesh's noise.", "Where the asymmetry is near 1, Vzz's sign and axis say little."]}, "run_times": {"this_property": ["Our DFT code, r²SCAN single point with electric field gradients, 2 runs (8 atoms, spin-polarised, 800 eV cutoff): 1.9 min (2,352 k-points) and 3.7 min (5,120 k-points) on 16 vCPUs (AMD EPYC).", "Our DFT code, r²SCAN single point (8 atoms, 1,200 k-points, spin-polarised): 2.3 min on 4 vCPUs (AMD EPYC).", "Together these used 99 vCPU-minutes."]}}